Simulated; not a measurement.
{"formula": "Sc3MgIn2", "space_group": "C2/m", "property": "relaxed structure and formation energy", "method": {"name": "r²SCAN", "program": "dft", "known_error": "On alloys and other crystals with few anions or none in our tests, it missed measured formation enthalpies by 0.05 eV per atom and volumes by 1.5% on average. Its competing phases and elements may have used any of our builds. Put on one zero, their energies agreed within 0.13 meV per atom in nine of ten, but about one magnetic run in fifty ended in another state."}, "notes": ["A learned potential took the relaxation's first steps, and DFT finished it. No distortion of lower symmetry was looked for, except any that an order of spins or orbitals brings, so the crystal may be unstable against one.", "The hull is built from a list of measured and predicted phases of these elements, in the same method. Most of those were relaxed by a learned potential and then loosely by DFT, which in a few left the potential's cell as it was.", "In our tests the cohesive energies of 22 transition metals missed by 0.4 eV per atom on average, and a compound carries its elements' errors in proportion.", "The states at the Fermi level are averaged over about 0.1 eV.", "A label such as Sc1 counts that element's sites, in the structure's order.", "The formation energy is relative to hcp Sc (ferromagnetic in r²SCAN, unlike the real metal; the moments lower that metal by about 40 meV per Sc atom), hcp Mg and tetragonal In."], "caution": "Some of these results are doubtful; see the notes after them.", "values": {"formation_energy_eV_per_atom": -0.417, "energy_above_hull_meV_per_atom": 25, "cohesive_energy_eV_per_atom": 3.52, "band_gap_eV": 0.0, "states_at_fermi_level_per_eV_per_atom": 0.69, "unenhanced_sommerfeld_coefficient_mJ_per_K2_per_mol_of_atoms": 1.63, "density_g_per_cm3": 4.81, "volume_Å3_per_atom": 22.36, "magnetic_order": "antiferromagnetic", "kind_of_order_is_decided_in_this_method": true, "net_moment_μB_per_formula_unit": 0.0, "dimensions_of_bonding": 3, "is_polar": false, "nearest_neighbours_Å": {"Sc–In": 2.99, "Sc–Mg": 3.07}, "neighbours": {"Sc1": "5 In (3 at 3.03, 1 at 3.06 and 1 at 3.10 Å), 3 Mg (2 at 3.07 and 1 at 3.08 Å) and 6 Sc at 3.49 to 3.71 Å", "Sc2": "7 In at 3.04 to 3.16 Å, 1 Mg at 3.10 Å and 6 Sc at 3.42 to 3.71 Å", "Sc3": "4 In (1 at 2.99, 2 at 3.06 and 1 at 3.07 Å), 4 Mg (1 at 3.07, 2 at 3.09 and 1 at 3.11 Å) and 6 Sc at 3.44 to 3.70 Å", "Mg": "8 Sc at 3.07 to 3.11 Å and 6 In at 3.40 to 3.68 Å", "In1": "8 Sc (4 at 3.06, 2 at 3.07 and 2 at 3.10 Å) and 4 Mg at 3.51 Å", "In2": "8 Sc (2 at 3.04, 2 at 3.06 and 4 at 3.07 Å) and 4 In at 3.55 Å", "In3": "8 Sc at 2.99 to 3.16 Å, 3 Mg (2 at 3.40 and 1 at 3.59 Å) and 2 In at 3.55 Å"}, "lowest_mixture_of_other_formulas": [{"formula": "Sc5MgIn3", "space_group": "P6_3/mcm", "share_of_atoms": 0.75, "formation_energy_eV_per_atom": -0.46, "structure_is_from": "OQMD"}, {"formula": "ScMg2In", "space_group": "P4/mmm", "share_of_atoms": 0.167, "formation_energy_eV_per_atom": -0.302, "structure_is_from": "Alexandria"}, {"formula": "ScIn", "space_group": "P4/mmm", "share_of_atoms": 0.083, "formation_energy_eV_per_atom": -0.556, "structure_is_from": "the Materials Project"}], "energy_above_that_mixture_meV_per_atom": 25}, "structure": {"cell": {"a": 8.855, "b": 4.924, "c": 12.322, "beta": 93.01}, "sites": [["Sc", "4i", 0.0033, 0, 0.2516], ["Sc", "4i", 0.3312, 0, 0.5797], ["Sc", "4i", 0.3339, 0, 0.0802], ["Mg", "4i", 0.331, 0, 0.8313], ["In", "2a", 0, 0, 0], ["In", "2c", 0, 0, 0.5], ["In", "4i", 0.3359, 0, 0.3232]], "relaxed_in": "r²SCAN", "before_relaxation": {"source": "a calculated one from the Alexandria database", "space_group": "P-3m1", "cell": {"a": 5.025, "c": 12.317}, "sites": [["Sc", "2c", 0, 0, 0.2489], ["Sc", "2d", "1/3", "2/3", 0.0806], ["Sc", "2d", "1/3", "2/3", 0.5806], ["Mg", "2d", "1/3", "2/3", 0.3319], ["In", "1a", 0, 0, 0], ["In", "1b", 0, 0, 0.5], ["In", "2d", "1/3", "2/3", 0.824]]}}, "notes_on_the_results": {"notes": ["In a separate calculation of its elastic constants at 0 K, a strain lowered the structure's energy, so it came out mechanically unstable. These values are for it undistorted.", "The crystal's relaxation began in space group P-3m1 with 12 atoms in the primitive cell, and didn't keep that symmetry.", "Another structure of this formula, one from Alexandria in space group P-3m1, lies 2 meV per atom above the crystal, which counts as a tie, and has nearly the same volume.", "DFT often gives a metal weak moments that the real one lacks, so this one's may not be real."]}, "run_times": {"relaxation_and_ground_state": ["The learned potential PET-MAD, first guess at the structure, which DFT may not use (12 atoms): 17 s on 4 vCPUs (AMD EPYC).", "r²SCAN single point, 2 runs (12 atoms): 16 s (50 k-points, spin-polarised) and 17 s (243 k-points, light settings) on 4 vCPUs (AMD EPYC).", "r²SCAN single point, 13 runs (spin-polarised): from 13 s (12 atoms, 256 k-points, light settings) to 78 s (24 atoms, 128 k-points, light settings) on 16 vCPUs (AMD EPYC), summing to 9.1 min.", "r²SCAN relaxation, 2 runs (spin-polarised): 24 s (12 atoms, 144 k-points, 5 steps) and 3.0 min (24 atoms, 200 k-points, 6 steps) on 16 vCPUs (AMD EPYC).", "r²SCAN single point with band energies (24 atoms, 200 k-points, bands at 138 k-points, spin-polarised): 2.0 min on 16 vCPUs (AMD EPYC).", "Together these used 3.9 vCPU-hours."]}}